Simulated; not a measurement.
{"formula": "Sr2Mn(BO3)2", "space_group": "C2/m", "property": "dielectric response", "method": {"name": "r²SCAN+U (U = 1.7 eV on Mn) finite displacements for the vibrations and the Born charges, by forces and Berry phases, and HSE06 perturbation theory for the electronic permittivity, at 0 K, in its magnetic order and averaged over that order's domains", "program": "dft", "known_error": "In our tests of this method on magnetic insulators in which HSE06 gave a value, most of them with a U, the electronic permittivity was typically 5% from the measured one (12 crystals, whose mean errors reached 10%), and the static one typically 7% (15, many measured at room temperature, whose mean errors reached 21%)."}, "notes": ["Perturbation theory here doesn't take r²SCAN with spin, so the electronic permittivity is HSE06's, on the same structure.", "The indices and the reflectance, at normal incidence, hold well below the gap and above the vibrations, and the polarisability is by Clausius and Mossotti's relation. A single permittivity is a mean over directions, and the single index and the reflectance follow from the mean electronic permittivity. The principal indices are listed lowest first, and the birefringence is their spread.", "Tensors have x along a and y in the plane of a and b, and a Born tensor is that of the atom at its site's listed position, with a row for each direction of the field. An element's sites are numbered in the structure's order.", "The listed frequencies are harmonic, at Γ and transverse, with each degenerate set given once. Stability away from Γ wasn't calculated.", "The remaining notes are on the crystal's structure and ground state.", "In our tests on oxides of divalent Mn or Ni, the gap in r²SCAN with a U was mostly too narrow, by up to 1.8 eV.", "r²SCAN+U can choose the wrong magnetic order, or give one to a crystal that really has none."], "values": {"static_permittivity": 11.2, "electronic_permittivity": 3.1, "ionic_permittivity": 8.06, "refractive_index": 1.76, "principal_refractive_indices": [1.71, 1.783, 1.79], "birefringence": 0.08, "reflectance_below_the_gap": 0.076, "electronic_polarisability_Å3_per_formula_unit": 12.8, "static_permittivity_tensor": [[11.4, 0, 0], [0, 11.9, 0], [0, 0, 10.2]], "electronic_permittivity_tensor": [[3.19, 0, 0.06], [0, 3.18, 0], [0.06, 0, 2.94]], "born_charges_e": [{"site": "Sr", "mean": 2.53, "tensor": [[2.57, 0, 0.01], [0, 2.55, 0], [-0.02, 0, 2.45]]}, {"site": "Mn", "mean": 2.41, "tensor": [[2.55, 0, -0.09], [0, 2.32, 0], [0.02, 0, 2.37]]}, {"site": "B", "mean": 2.03, "tensor": [[2.53, 0, 0.7], [0, 2.75, 0], [0.61, 0, 0.8]]}, {"site": "O1", "mean": -1.88, "tensor": [[-2.57, 0, -0.57], [0, -1.6, 0], [-0.49, 0, -1.48]]}, {"site": "O2", "mean": -1.94, "tensor": [[-1.9, 0.36, -0.05], [0.35, -2.43, 0.01], [-0.06, 0.06, -1.48]]}], "infrared_active_frequencies_cm-1": [148, 156, 174, 188, 209, 237, 245, 284, 326, 566, 609, 727, 931, 1213, 1258], "permittivity_that_each_adds": [1.27, 1.57, 0.29, 0.21, 2.16, 0.95, 0.36, 0.49, 0.23, 0.0, 0.01, 0.08, 0.0, 0.22, 0.21], "other_optical_frequencies_cm-1": [110, 125, 148, 156, 200, 210, 243, 258, 334, 571, 592, 777, 939, 1187, 1252], "highest_polar_longitudinal_frequency_cm-1": 1384}, "structure": {"cell": {"a": 9.175, "b": 5.186, "c": 6.234, "beta": 118.79}, "sites": [["Sr", "4i", 0.2074, 0, 0.6875], ["Mn", "2a", 0, 0, 0], ["B", "4i", 0.4449, 0, 0.2434], ["O", "4i", 0.2765, 0, 0.1573], ["O", "8j", 0.0322, 0.2708, 0.283]], "relaxed_in": "r²SCAN+U (U = 1.7 eV on Mn)", "starting_structure": "a calculated one from the Open Quantum Materials Database"}, "ground_state": {"method": "r²SCAN+U", "program": "dft", "energy_above_hull_meV_per_atom": 0, "magnetic_order": "antiferromagnetic"}, "notes_on_the_results": {"notes": ["Of the 8.06 that the ions add to the mean permittivity, 2.16 comes from the vibration at 209 cm⁻¹ (kinetic energy 58% O and 26% Sr), 1.57 from that at 156 cm⁻¹ (44% Sr, 32% O and 19% Mn) and 1.27 from that at 148 cm⁻¹ (43% Sr, 35% O and 19% Mn). The polar vibrations' mean frequency, weighted by what each adds and taken over inverse squares, is 191 cm⁻¹.", "The lowest optical vibration's kinetic energy is 64% Sr and 34% O, and the highest one's 75% B and 25% O.", "The structure's symmetry forbids piezoelectricity.", "For comparison, the crystal was relaxed again and calculated wholly in PBEsol, with a U of 3.9 eV on Mn. Its volume there is 1.2% smaller. Its gap on the k-mesh is then 3.64 eV. That gives a mean electronic permittivity of 3.46 and a static one of 12.3, with the lowest vibration at 108 cm⁻¹. That relaxation, and any run in PBEsol with phonons or Berry phases, count in this record's times, but not in its values."]}, "run_times": {"this_property": ["r²SCAN+U finite-difference Γ-point phonons with their ground state (22 atoms, 48 k-points, spin-polarised): 4.8 min on 16 vCPUs (AMD EPYC).", "r²SCAN+U single point with Berry-phase polarisation, 34 runs (22 atoms, 60 k-points, spin-polarised): 9 to 24 s each on 16 vCPUs (AMD EPYC), summing to 10 min.", "HSE06 single point (22 atoms, 12 k-points, spin-polarised): 15 s on 16 vCPUs (AMD EPYC).", "HSE06 DFPT permittivity and Born charges with their ground state (22 atoms, 12 k-points, spin-polarised): 9.1 min on 16 vCPUs (AMD EPYC).", "PBEsol+U single point, 2 runs (22 atoms, spin-polarised): 8 s (48 k-points) and 17 s (144 k-points) on 16 vCPUs (AMD EPYC).", "PBEsol+U relaxation (22 atoms, 48 k-points, spin-polarised, 7 steps): 16 s on 16 vCPUs (AMD EPYC).", "PBEsol+U single point with band energies, 2 runs (22 atoms, 144 k-points, spin-polarised): 12 s (bands at 59 k-points) and 25 s (bands at 145 k-points) on 16 vCPUs (AMD EPYC).", "PBEsol+U DFPT Γ-point phonons, permittivity and Born charges with their ground state (22 atoms, 48 k-points, further k-points of its own for the field's response, spin-polarised): 56 s on 16 vCPUs (AMD EPYC).", "Together these used 7.0 vCPU-hours."]}}